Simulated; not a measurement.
{"formula": "Y8Ru3Au2", "space_group": "Cmmm", "property": "Mössbauer parameters", "of": {"nucleus": "197Au"}, "method": {"name": "r²SCAN", "program": "dft", "known_error": "Those of linear gold(I) were 11 to 38% too small, and those of square-planar gold(III) up to 1.9 mm/s off, most of all where the measured one is near zero."}, "notes": ["Spin–orbit coupling is left out, which can move the gradients at and beside Au. In our tests it moved some heavy elements' by next to nothing, and Bi's in Bi₂Se₃ by over half.", "The line was fitted to shifts from −1.47 to +2.45 mm/s, so one outside that range may be further off."], "structure": {"cell": {"a": 9.764, "b": 13.879, "c": 4.871}, "sites": [["Y", "4i", 0, 0.1161, 0], ["Y", "4i", 0, 0.3814, 0], ["Y", "8q", 0.2483, 0.383, 0.5], ["Ru", "2c", 0.5, 0, 0.5], ["Ru", "4g", 0.2508, 0, 0], ["Au", "4j", 0, 0.2498, 0.5]], "relaxed_in": "r²SCAN", "starting_structure": "a calculated one from the Alexandria database"}, "values": {"sites": {"Au": {"isomer_shift_mm_per_s": null, "quadrupole_splitting_mm_per_s": -0.68, "Vzz_1e21_V_per_m2": -6.19, "asymmetry": 0.5, "Vzz_axis": "along b"}}}, "ground_state": {"method": "r²SCAN", "program": "dft", "energy_above_hull_meV_per_atom": 66, "magnetic_order": "none"}, "notes_on_the_results": {"notes": ["The parameters are for atoms at rest. Velocities are for the γ ray of 77.3 keV. The splitting has the sign of eQVzz, for the ground level's tabulated quadrupole moment Q of +547 mb (Stone, IAEA, INDC(NDS)-0833, 2021).", "At Au the isomer shift comes out as +7.24 mm/s.", "At Au, a coarser mesh of k-points changes the quadrupole splitting by 0.09 mm/s.", "By Löwdin's projections in the DFT code, Au's d orbitals hold 9.56 electrons, and dxy + dx²−y² − (dxz + dyz)/2 − dz² is +0.02, with z along the axis of Vzz. These counts move charge from anions to cations, so they compare only between sites with like neighbours, and to about 0.03 electron. A positive imbalance makes Vzz more positive, but uneven p orbitals, which aren't counted, often outweigh it.", "The isomer shift is against a source in Pt, from the density at the nucleus by a straight line that is fitted to the measured shifts of 12 sites. It misses those by nearly a fifth of their range, so the shift isn't given as a value."]}, "run_times": {"this_property": ["r²SCAN single point with electric field gradients (13 atoms, 600 k-points): 2.6 min on 4 vCPUs (Intel Xeon).", "r²SCAN single point with electric field gradients on a coarser k-mesh as a check (13 atoms, 250 k-points): 44 s on 4 vCPUs (Intel Xeon).", "r²SCAN single point (13 atoms, 250 k-points): 10 s on 16 vCPUs (AMD EPYC).", "Together these used 16 vCPU-minutes."]}}